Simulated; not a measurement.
{"formula": "La2Au3Ga4Sn", "space_group": "P-4m2", "property": "Bader charges", "method": {"name": "r²SCAN, with Bader's analysis of the density", "program": "our DFT code", "known_error": "In our tests on over 100 crystals, our DFT code's and VASP's mean charges of an element differed by 0.01 e in the median, and by about 0.3 e at most, in perchlorates, where our DFT code's match a calculation with all the electrons."}, "notes": ["Sites are numbered by element in the order of the structure's list, and are given only where an element's atoms differ by 0.05 e or more.", "A Bader charge is not an oxidation state: in a salt it's usually smaller, and in an alloy it also counts how the atoms share the space.", "Our own script averages the atoms' charges, and gives any maximum of the density on a bond between two like atoms of a non-metal or metalloid to those atoms.", "Electrons between the atoms, as in an electride, count as an atom's unless the density has a maximum there.", "The values leave out spin–orbit coupling."], "structure": {"cell": {"a": 4.432, "c": 10.909}, "sites": [["La", "2g", 0, 0.5, 0.2603], ["Au", "1a", 0, 0, 0], ["Au", "2g", 0, 0.5, 0.6242], ["Ga", "1c", 0.5, 0.5, 0.5], ["Ga", "1d", 0, 0, 0.5], ["Ga", "2g", 0, 0.5, 0.8526], ["Sn", "1b", 0.5, 0.5, 0]], "relaxed_in": "r²SCAN", "starting_structure": "a calculated one from the Alexandria database"}, "values": {"mean_charges_e": {"La": 1.59, "Au": -1.26, "Ga": 0.17, "Sn": -0.09}, "charges_of_unlike_sites_e": {"Au1": -1.05, "Au2": -1.36, "Ga1": 0.32, "Ga2": 0.32, "Ga3": 0.03}, "mean_basin_volumes_Å3": {"La": 22.9, "Au": 26.0, "Ga": 16.6, "Sn": 24.0}}, "ground_state": {"method": "r²SCAN", "program": "our DFT code", "energy_above_hull_meV_per_atom": 15, "magnetic_order": "none"}, "run_times": {"this_property": ["Our DFT code, r²SCAN single point with Bader charges (10 atoms, 384 k-points): 50 s on 4 vCPUs (AMD EPYC)."]}}